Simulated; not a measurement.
{"formula": "ZrS2", "space_group": "R-3m", "property": "phonon spectrum", "method": {"name": "harmonic phonons by finite displacements in r²SCAN+rVV10", "program": "The DFT code for the forces and phonopy 4.13 for the interpolation, with our own scripts for the force constants and sums", "known_error": "In our tests of r²SCAN on insulators without moments, the highest optical frequency at Γ, without any longitudinal shift, was typically 1.3% from the measured one (91 crystals) and the entropy at 298 K 1.2% (62), with nine in ten within about 6 and 4%, but one soft polar mode was 30% too low."}, "notes": ["The force constants are from frozen waves at 4 distinct wavevectors, on a superlattice that is at least 7 Å across.", "The LO–TO splitting is from Born charges and ε∞ found by perturbation theory with r²SCAN.", "The sums over the modes are given whether or not the crystal survives to each temperature, and leave out anharmonicity and thermal expansion.", "An instability between the calculated wavevectors could be missed, as could a weak one to a uniform strain.", "The Debye temperature is that of a Debye spectrum with the same mean frequency, and can lie far from the usual one, which rests on the sound waves.", "The dispersion's lines are in the reciprocal axes of the conventional cell, and run from Γ up to the wave that doubles the primitive cell. A point with * is interpolated, which is least sure for the lowest branches, and can make a real mode imaginary. At ζ = 0 the longitudinal modes have their shift for that direction. On a superlattice under 10 Å across, a low mode with * can be off by half or more, as one was in our test of HfVGe.", "Wavevectors q are in the reciprocal axes of the conventional cell.", "The remaining notes are on the crystal's structure and ground state.", "The gap in r²SCAN+rVV10 is typically 20 to 30% too narrow, by our tests."], "caution": "Some of these results are doubtful; see the notes after them.", "structure": {"cell": {"a": 3.676, "c": 35.553}, "sites": [["Zr", "6c", 0, 0, 0.0824], ["S", "6c", 0, 0, 0.2104], ["S", "6c", 0, 0, 0.3752]], "relaxed_in": "r²SCAN+rVV10", "starting_structure": "a calculated one from the Alexandria database"}, "values": {"has_imaginary_modes": false, "highest_frequency_cm-1": 353, "optical_frequencies_at_gamma_cm-1": [24, 24, 56, 162, 162, 166, 166, 253, 253, 255, 255, 315, 322, 327, 353], "frequencies_at_zone_boundary_cm-1": {"q = (0, 0, 3/2)": [13, 13, 21, 21, 38, 40, 164, 164, 164, 164, 254, 254, 254, 254, 319, 319, 351, 351], "q = (1/2, 0, 1/2)": [64, 66, 107, 107, 184, 188, 202, 202, 242, 242, 262, 262, 273, 277, 325, 325, 326, 328], "q = (0, 1/2, 1)": [65, 65, 107, 107, 185, 187, 200, 203, 241, 244, 262, 262, 273, 278, 321, 327, 327, 329]}, "dispersion_cm-1": {"(ζ, 0, 0)": {"ζ = 0": [0, 0, 0, 24, 24, 56, 162, 166, 166, 253, 253, 255, 255, 315, 322, 327, 343, 353], "ζ = 3/8*": [71, 75, 104, 105, 183, 186, 208, 208, 232, 232, 262, 267, 280, 282, 309, 312, 333, 338], "ζ = 3/4*": [71, 76, 93, 94, 158, 159, 195, 197, 232, 233, 264, 271, 293, 301, 304, 310, 329, 338], "ζ = 9/8*": [48, 59, 61, 64, 92, 94, 170, 173, 247, 249, 253, 259, 270, 299, 312, 315, 338, 344], "ζ = 3/2": [65, 65, 107, 107, 185, 187, 200, 203, 241, 244, 262, 262, 273, 278, 321, 327, 327, 329]}, "(ζ, ζ, 0)": {"ζ = 0": [0, 0, 0, 24, 24, 56, 162, 166, 166, 253, 253, 255, 255, 315, 322, 327, 343, 353], "ζ = 1/6*": [65, 75, 109, 110, 167, 169, 203, 208, 227, 231, 268, 275, 300, 301, 306, 307, 312, 331], "ζ = 1/4*": [61, 64, 136, 136, 177, 179, 230, 232, 234, 237, 261, 262, 295, 296, 300, 301, 308, 314], "ζ = 1/3*": [57, 57, 161, 161, 161, 164, 249, 250, 250, 252, 254, 254, 274, 275, 304, 304, 304, 305], "ζ = 1/2": [65, 65, 107, 107, 185, 187, 200, 203, 241, 244, 262, 262, 273, 278, 321, 327, 327, 329]}, "(0, 0, ζ)": {"ζ = 0": [0, 0, 0, 24, 24, 56, 162, 162, 166, 166, 253, 253, 255, 255, 315, 322, 349, 353], "ζ = 3/8*": [4, 4, 11, 24, 24, 55, 162, 162, 166, 166, 253, 253, 255, 255, 315, 322, 349, 352], "ζ = 3/4*": [8, 8, 21, 23, 23, 52, 163, 163, 166, 166, 253, 253, 255, 255, 316, 321, 350, 352], "ζ = 9/8*": [12, 12, 22, 22, 30, 46, 163, 163, 165, 165, 254, 254, 254, 254, 317, 320, 350, 352], "ζ = 3/2": [13, 13, 21, 21, 38, 40, 164, 164, 164, 164, 254, 254, 254, 254, 319, 319, 351, 351]}}, "density_of_states": {"bin_width_cm-1": 20, "percent_of_modes": [0, 0, 2, 10, 2, 5, 3, 2, 6, 5, 6, 9, 7, 12, 7, 15, 7, 1]}, "mean_frequency_cm-1": 219, "mean_frequency_by_element_cm-1": {"Zr": 153, "S": 252}, "debye_temperature_of_the_mean_frequency_K": 420, "widest_gap_cm-1": 0, "zero_point_energy_meV_per_atom": 40.7, "vibrational_free_energy_meV_per_atom": {"50 K": 40, "100 K": 38, "200 K": 23, "298 K": -1, "600 K": -116, "1000 K": -328}, "vibrational_entropy_J_per_K_mol_atoms": {"50 K": 2.4, "100 K": 7.9, "200 K": 19.3, "298 K": 27.8, "600 K": 44.3, "1000 K": 56.8}, "isochoric_heat_capacity_J_per_K_mol_atoms": {"50 K": 4.6, "100 K": 12.1, "200 K": 20.0, "298 K": 22.5, "600 K": 24.3, "1000 K": 24.7}, "isochoric_specific_heat_at_298_K_J_per_g_K": 0.434, "mean_on_site_force_constant_N_per_m": {"Zr": 170, "S": 127}, "rms_displacement_along_one_axis_at_298_K_Å": {"Zr": 0.095, "S": 0.085}, "rms_displacement_along_one_axis_at_0_K_Å": {"Zr": 0.041, "S": 0.049}, "rms_displacement_by_axis_at_298_K_Å": {"Zr": {"c": 0.124, "perpendicular to c": 0.076}, "S": {"c": 0.089, "perpendicular to c": 0.084}}}, "measured": ["Measured on ZrS2 (P-3m1): heat capacity 22.9 J/(K·mol of atoms) (298 K).", "Measured on ZrS2 (P-3m1): heat capacity 68.8 J/(mol K) (298 K).", "Measured on ZrS2 (1T trigonal (phase I), P-3m1): highest zone-centre phonon 332.7 cm⁻¹ (powder, Raman scattering).", "Measured on ZrS2 (1T trigonal, P-3m1): highest zone-centre phonon 334 cm⁻¹ (300 K, micro-Raman spectroscopy).", "Measured on ZrS2 (P-3m1): highest zone-centre phonon 335 cm⁻¹ (Raman at room temperature).", "Measured on ZrS2 (P-3m1): standard entropy 18.7 cal/(mol K), or 26.1 J/(K·mol of atoms) (298 K).", "Measured on ZrS2 (P-3m1): standard entropy 18.7 cal/(mol K) (298 K)."], "ground_state": {"method": "r²SCAN+rVV10", "program": "dft", "energy_above_hull_meV_per_atom": 0, "magnetic_order": "none"}, "notes_on_the_results": {"notes": ["The optical frequencies at Γ are without the shift of the longitudinal modes, which takes none above the highest.", "The zone's boundary is listed only where a wave doubles the cell. The softest mode there has 60% of its kinetic energy on Zr and 40% on S, and moves the atoms mostly perpendicular to c.", "The spectrum has no gap wider than 6 cm⁻¹.", "The displacements are rough, since they rest on long waves that slide layers, chains or molecules past one another."]}, "run_times": {"this_property": ["r²SCAN+rVV10 single point, 7 runs (6 atoms, 200 k-points): 7 to 17 s each on 4 vCPUs (AMD EPYC), summing to 1.7 min.", "r²SCAN+rVV10 single point, 16 runs (12 atoms, 100 k-points): 6 to 11 s each on 16 vCPUs (AMD EPYC), summing to 2.5 min.", "r²SCAN DFPT permittivity and Born charges with their ground state (6 atoms, 121 k-points, 392-point k-mesh for the density and further k-points of its own for the field's response): 46 s on 4 vCPUs (AMD EPYC).", "phonopy, phonon spectrum and thermal properties from given force constants (6 atoms): 2 s on 4 vCPUs (AMD EPYC).", "phonopy, phonon density of states from given force constants (6 atoms): 2 s on 4 vCPUs (AMD EPYC).", "phonopy, phonon dispersion from given force constants (6 atoms): 2 s on 4 vCPUs (AMD EPYC).", "Together these used 50 vCPU-minutes."]}}